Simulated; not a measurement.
{"material": "amorphous SiO₂/largely crystalline HfO₂ with an oxide layer of 75% Tc and 25% Te", "family": "dipole layers between amorphous silica and largely crystalline hafnia", "design": {"dopant": "Te", "codopant": "Tc", "share": 75}, "added_cations_1e14_per_cm2": {"Tc": 5.44, "Te": 1.81}, "method": "Learned potentials made this structure. NEP89 quenched the two films, and PET-MAD relaxed them, and then, with every mass set to 25 u, melted the middle of the stack at 5000 K, held it at 3200 K for 4.5 ps, cooled it to 1400 K in 9 ps and then to 100 K, and relaxed it. r²SCAN at 500 eV (PAW, Γ point, dipole correction) then relaxed it for up to 12 steps, towards 0.12 eV/Å. Atoms tagged 0 stayed where the potentials put them, and those tagged 2 moved as one body. The undoped stacks' and crystalline oxides' values were calculated beforehand in the DFT code, with the same PAW files. A threshold shift is the vacuum step of a blank, which is the same stack with a layer of HfO₂, less this stack's. In trials with Tc alone, no chain of bonds joined the silica to the hafnia in 8 of 11 cells. The shift of such a cell is that of two separate faces with the oxide between them, and not of a bonded gate stack.", "check_against_measurements": "This method missed its check: for six elements, differences between mean shifts were 0.32 V off, where 0.25 was allowed and predicting no change gives 0.44. That supports a large change's direction, and not its size. The other quantities are unchecked. No measured shift was compared for Tc. No measured shift was compared for Te.", "limits": "There is no silicon channel, gate metal or fixed charge, and the layer was put at the interface by hand. The potentials have no explicit long-range electrostatics. PET-MAD's energies favour large dipoles more than r²SCAN's do, so it probably exaggerates differences between layers. The slab's free faces can set its gap. The melt's height is fixed by an assumed volume for each oxide, which the added thickness mostly repeats.", "note": "This is one small glass. Its step scatters from glass to glass by 0.6 to 1.2 V, depending on the layer, so only the mean of many is a prediction. A state's shares are as the DFT code divides it among the atoms, and another division would give other shares.", "zero_of_the_shifts": "The blank only adds HfO₂ to HfO₂, which should shift nothing, yet its vacuum step lies 0.26 ± 0.05 V from that of the stack with no layer, for an unknown cause. So the zero of these shifts is unsure by about that much, and those from the blank were mostly more negative than the measured ones.", "left_out_of_the_mean_because": "the gap was under 0.2 eV", "r2SCAN": {"vacuum_step_hafnia_less_silica_eV": 0.037, "slab_gap_eV": 0.018, "highest_filled_state_shares": {"Si": 0.0, "O": 0.94, "Hf": 0.03, "Tc": 0.03, "Te": 0.0}, "lowest_empty_state_shares": {"Si": 0.03, "O": 0.48, "Hf": 0.0, "Tc": 0.5, "Te": 0.0}, "threshold_shift_V": -1.545, "largest_force_left_eV_per_angstrom": 0.11, "dopants": {"Tc": {"effective_coordination_number": 4.54, "oxygen_bond_angstrom": 1.796, "share_of_its_oxygens_on_Si": 0.25, "share_of_its_oxygens_on_Hf": 0.47}, "Te": {"effective_coordination_number": 2.89, "oxygen_bond_angstrom": 1.879, "share_of_its_oxygens_on_Si": 0.5, "share_of_its_oxygens_on_Hf": 0.33}}, "Si_O_Si_bridges": 42, "oxygens_on_one_Si": 12, "O_O_bonds": 0}, "structure_from_the_learned_potentials": {"cell_angstrom": [10.5, 10.5, 32.0], "elements": "Si O O O O O O Si O Si O O Si O Si Si O O O O O O O Si O Si Si Si O Si O O Si O Si O O O Si Si O O O O O O Si Si O O O O O O Si Si O O O O O Si Si O O O O Si O Si O Si O Hf Hf O Hf Hf Hf O O Hf Hf O O Hf Hf O Hf O O O O O O O Hf O Hf Hf O O O Hf O O O O O O Hf O O Hf O O O Hf O O O Hf O O O Hf O Hf O O O O O O O Hf Hf O Hf Hf O O O O O O O O O O Tc O O O Tc O Te O O O O Tc O O Te O Tc O O O O O O O Tc Tc O", "tags": "000101010101000101100110101010011100000101101001111000110010110010111110122221212221221211212122211112212211221111111222222112211121212112212111111111111111111111111111111111111", "positions_angstrom": [[4.192, 7.309, 6.334], [10.113, 2.678, 7.01], [5.676, 0.878, 5.212], [4.178, 6.13, 15.183], [7.445, 2.252, 6.718], [5.782, 4.039, 12.354], [2.158, 2.069, 6.489], [5.955, 8.241, 12.042], [2.629, 6.923, 6.107], [9.822, 4.005, 12.991], [1.363, 6.406, 8.435], [1.707, 5.418, 10.878], [7.486, 5.762, 8.669], [6.693, 7.176, 8.556], [5.198, 10.013, 6.031], [8.879, 0.208, 9.747], [8.448, 8.192, 6.468], [2.638, 6.482, 13.037], [0.698, 9.706, 12.261], [10.499, 6.681, 6.067], [5.989, 3.708, 5.344], [3.692, 2.923, 10.402], [1.687, 8.024, 10.402], [3.377, 1.341, 7.284], [6.271, 2.913, 16.591], [1.363, 6.176, 6.807], [8.555, 1.747, 14.293], [5.959, 2.256, 6.095], [6.238, 9.77, 12.461], [1.162, 3.162, 7.17], [6.44, 9.789, 7.053], [7.294, 7.323, 12.135], [2.246, 6.567, 9.836], [10.345, 10.022, 9.982], [8.837, 1.728, 7.315], [5.156, 6.067, 5.975], [8.263, 9.516, 8.871], [6.666, 4.734, 7.715], [5.213, 7.354, 9.172], [8.492, 6.473, 11.463], [4.788, 8.552, 5.428], [4.423, 1.857, 13.365], [3.909, 6.396, 9.844], [4.737, 2.256, 7.195], [8.185, 0.415, 11.174], [1.644, 3.34, 8.726], [6.424, 5.077, 6.121], [6.835, 0.699, 12.036], [7.258, 1.509, 13.373], [0.779, 4.607, 13.289], [7.814, 5.592, 10.23], [8.926, 6.031, 7.985], [8.643, 1.626, 8.923], [3.774, 10.405, 6.701], [2.051, 5.124, 12.446], [3.678, 7.186, 14.046], [4.245, 7.67, 7.932], [7.83, 5.786, 5.62], [5.466, 8.285, 10.479], [1.404, 4.589, 6.484], [0.437, 7.567, 19.576], [0.34, 8.766, 10.928], [8.938, 6.659, 6.475], [8.978, 0.225, 6.703], [9.029, 3.313, 14.231], [2.813, 1.052, 8.782], [9.688, 7.581, 11.137], [2.361, 2.263, 9.749], [10.128, 2.664, 12.049], [3.874, 5.914, 16.771], [4.891, 7.688, 13.109], [8.029, 9.513, 7.26], [4.426, 9.702, 23.094], [9.578, 1.615, 26.361], [4.33, 9.448, 25.26], [0.831, 8.009, 26.784], [6.079, 1.613, 26.362], [2.533, 0.514, 22.641], [9.578, 6.864, 26.36], [2.603, 4.392, 21.303], [2.58, 8.332, 24.968], [7.828, 9.451, 25.263], [2.579, 6.861, 26.357], [9.477, 7.395, 21.61], [0.826, 5.569, 26.727], [0.829, 4.198, 25.258], [0.917, 3.21, 21.225], [7.824, 5.571, 26.733], [9.387, 0.806, 22.56], [7.159, 7.341, 22.402], [7.83, 2.763, 26.787], [0.882, 6.904, 23.057], [6.079, 3.084, 24.972], [4.499, 1.599, 22.966], [7.83, 8.012, 26.788], [4.328, 8.009, 26.786], [7.828, 4.201, 25.261], [4.974, 0.812, 18.309], [6.085, 5.749, 22.615], [7.985, 8.792, 21.252], [4.339, 4.39, 23.136], [2.579, 3.081, 24.966], [4.327, 2.76, 26.786], [5.964, 5.191, 19.358], [7.824, 0.322, 26.736], [9.567, 0.362, 24.776], [0.77, 6.549, 15.443], [5.958, 9.467, 21.312], [0.831, 2.76, 26.785], [2.574, 0.357, 24.775], [2.611, 5.829, 22.687], [5.59, 1.523, 20.893], [2.512, 7.145, 21.148], [4.253, 3.113, 21.518], [7.105, 3.541, 18.879], [4.298, 3.703, 19.382], [7.863, 5.734, 19.927], [0.83, 9.448, 25.259], [9.578, 8.336, 24.972], [6.074, 0.361, 24.776], [0.826, 0.319, 26.728], [4.329, 4.199, 25.259], [2.576, 5.607, 24.774], [4.314, 6.962, 23.001], [10.238, 5.131, 20.699], [6.079, 6.861, 26.36], [6.073, 5.61, 24.774], [7.451, 2.43, 20.522], [0.978, 9.65, 23.21], [6.147, 4.03, 21.215], [4.329, 0.318, 26.731], [9.368, 2.489, 21.219], [6.08, 8.334, 24.972], [2.591, 9.613, 21.226], [9.567, 5.611, 24.775], [4.222, 8.258, 21.406], [0.884, 8.363, 21.61], [9.579, 3.085, 24.972], [2.579, 1.612, 26.359], [9.65, 5.692, 22.671], [4.329, 5.568, 26.73], [3.144, 3.946, 12.617], [7.896, 4.728, 23.125], [1.361, 3.289, 19.104], [2.634, 1.913, 21.113], [4.461, 8.702, 19.304], [2.723, 10.05, 17.446], [8.42, 8.039, 19.341], [5.254, 6.458, 20.718], [9.675, 5.928, 17.94], [0.629, 1.098, 12.519], [5.234, 9.141, 16.628], [5.784, 1.612, 11.203], [8.281, 1.309, 15.823], [4.352, 9.776, 17.918], [9.726, 0.756, 13.725], [2.958, 3.023, 18.19], [0.756, 1.654, 22.658], [3.008, 4.508, 16.978], [9.85, 9.839, 21.274], [7.712, 0.443, 21.112], [6.059, 0.485, 22.493], [7.953, 1.341, 18.621], [8.985, 5.246, 12.391], [1.547, 7.998, 16.171], [8.963, 3.579, 17.07], [9.483, 6.534, 19.48], [7.261, 1.828, 22.917], [1.508, 1.515, 10.895], [1.806, 1.492, 13.588], [2.891, 8.418, 14.783], [7.764, 9.826, 23.175], [2.916, 7.148, 17.286], [0.706, 4.342, 23.046], [7.759, 2.436, 17.245], [4.6, 2.898, 12.071], [5.212, 5.85, 17.648]]}, "structure_after_r2SCAN": {"cell_angstrom": [10.5, 10.5, 32.0], "elements": "Si O O O O O O Si O Si O O Si O Si Si O O O O O O O Si O Si Si Si O Si O O Si O Si O O O Si Si O O O O O O Si Si O O O O O O Si Si O O O O O Si Si O O O O Si O Si O Si O Hf Hf O Hf Hf Hf O O Hf Hf O O Hf Hf O Hf O O O O O O O Hf O Hf Hf O O O Hf O O O O O O Hf O O Hf O O O Hf O O O Hf O O O Hf O Hf O O O O O O O Hf Hf O Hf Hf O O O O O O O O O O Tc O O O Tc O Te O O O O Tc O O Te O Tc O O O O O O O Tc Tc O", "tags": "000101010101000101100110101010011100000101101001111000110010110010111110122221212221221211212122211112212211221111111222222112211121212112212111111111111111111111111111111111111", "positions_angstrom": [[4.192, 7.309, 6.334], [10.113, 2.678, 7.01], [5.676, 0.878, 5.212], [4.156, 6.548, 15.174], [7.445, 2.252, 6.718], [5.914, 4.211, 12.184], [2.158, 2.069, 6.489], [6.029, 8.346, 11.952], [2.629, 6.923, 6.107], [9.937, 4.157, 12.962], [1.363, 6.406, 8.435], [1.71, 5.51, 10.895], [7.486, 5.762, 8.669], [6.693, 7.176, 8.556], [5.198, 10.013, 6.031], [8.911, 0.216, 9.725], [8.448, 8.192, 6.468], [2.647, 6.69, 13.002], [0.623, 9.809, 12.204], [10.499, 6.681, 6.067], [5.989, 3.708, 5.344], [3.715, 2.92, 10.416], [1.746, 8.11, 10.356], [3.377, 1.341, 7.284], [6.321, 3.618, 16.509], [1.363, 6.176, 6.807], [8.592, 1.968, 14.37], [5.959, 2.256, 6.095], [6.3, 9.872, 12.384], [1.162, 3.162, 7.17], [6.44, 9.789, 7.053], [7.376, 7.443, 12.032], [2.258, 6.62, 9.824], [10.406, 10.072, 9.865], [8.837, 1.728, 7.315], [5.156, 6.067, 5.975], [8.263, 9.516, 8.871], [6.666, 4.734, 7.715], [5.213, 7.354, 9.172], [8.56, 6.564, 11.385], [4.788, 8.552, 5.428], [4.625, 2.161, 13.45], [3.923, 6.416, 9.854], [4.737, 2.256, 7.195], [8.305, 0.475, 11.19], [1.644, 3.34, 8.726], [6.424, 5.077, 6.121], [6.942, 0.798, 12.041], [7.372, 1.568, 13.395], [0.906, 4.701, 13.325], [7.846, 5.612, 10.224], [8.926, 6.031, 7.985], [8.643, 1.626, 8.923], [3.774, 10.405, 6.701], [2.132, 5.291, 12.455], [3.705, 7.479, 13.936], [4.245, 7.67, 7.932], [7.83, 5.786, 5.62], [5.485, 8.362, 10.411], [1.404, 4.589, 6.484], [0.564, 8.443, 19.594], [0.38, 8.842, 10.849], [8.938, 6.659, 6.475], [8.978, 0.225, 6.703], [9.06, 3.515, 14.154], [2.813, 1.052, 8.782], [9.736, 7.665, 11.004], [2.382, 2.274, 9.748], [10.225, 2.792, 12.047], [3.842, 6.556, 16.77], [4.97, 7.766, 12.99], [8.029, 9.513, 7.26], [4.597, 10.598, 23.089], [9.728, 2.51, 26.359], [4.481, 10.343, 25.258], [0.982, 8.904, 26.782], [6.23, 2.508, 26.359], [2.696, 1.37, 22.645], [9.728, 7.759, 26.358], [2.738, 5.248, 21.294], [2.73, 9.227, 24.965], [7.978, 10.346, 25.261], [2.73, 7.756, 26.355], [9.563, 8.277, 21.654], [0.976, 6.464, 26.724], [0.98, 5.093, 25.256], [1.07, 4.047, 21.237], [7.974, 6.466, 26.731], [9.587, 1.638, 22.566], [7.144, 8.244, 22.225], [7.981, 3.658, 26.785], [1.029, 7.789, 23.04], [6.23, 3.979, 24.969], [4.675, 2.481, 22.95], [7.981, 8.908, 26.785], [4.479, 8.905, 26.784], [7.978, 5.096, 25.259], [5.312, 1.462, 18.159], [6.21, 6.586, 22.601], [8.122, 9.692, 21.195], [4.496, 5.268, 23.111], [2.73, 3.976, 24.964], [4.478, 3.655, 26.783], [6.063, 6.018, 19.306], [7.975, 1.217, 26.733], [9.718, 1.257, 24.774], [0.736, 7.288, 15.224], [6.096, 10.393, 21.275], [0.982, 3.655, 26.783], [2.725, 1.252, 24.773], [2.754, 6.703, 22.676], [5.765, 2.41, 20.871], [2.657, 8.017, 21.142], [4.401, 3.998, 21.496], [7.205, 4.35, 18.751], [4.41, 4.459, 19.376], [7.932, 6.635, 19.757], [0.98, 10.343, 25.257], [9.728, 9.231, 24.97], [6.225, 1.256, 24.773], [0.976, 1.214, 26.726], [4.48, 5.094, 25.256], [2.726, 6.502, 24.772], [4.449, 7.844, 23.002], [10.318, 6.021, 20.662], [6.23, 7.756, 26.358], [6.224, 6.505, 24.772], [7.649, 3.279, 20.427], [1.076, 10.564, 23.187], [6.333, 4.871, 21.166], [4.48, 1.214, 26.729], [9.506, 3.38, 21.248], [6.231, 9.23, 24.97], [2.761, 10.462, 21.251], [9.717, 6.506, 24.772], [4.394, 9.098, 21.397], [1.026, 9.235, 21.599], [9.729, 3.981, 24.97], [2.73, 2.507, 26.356], [9.816, 6.571, 22.684], [4.479, 6.463, 26.728], [3.306, 4.178, 12.562], [8.036, 5.661, 23.101], [1.454, 4.032, 19.148], [2.816, 2.758, 21.115], [4.611, 9.45, 19.27], [2.93, 10.827, 17.407], [8.572, 8.919, 19.333], [5.296, 7.204, 20.706], [9.872, 6.79, 17.927], [0.63, 1.187, 12.526], [5.334, 9.708, 16.554], [5.886, 1.737, 11.233], [8.258, 1.809, 15.928], [4.548, 10.472, 17.838], [9.838, 0.99, 13.869], [3.051, 3.704, 18.271], [0.928, 2.534, 22.657], [2.987, 5.177, 17.084], [10.013, 10.721, 21.225], [7.891, 1.337, 21.098], [6.214, 1.408, 22.465], [8.202, 2.21, 18.63], [9.148, 5.4, 12.325], [1.616, 8.692, 15.879], [8.983, 4.298, 16.773], [9.646, 7.382, 19.462], [7.408, 2.64, 22.975], [1.506, 1.538, 10.892], [1.902, 1.488, 13.515], [2.999, 8.843, 14.478], [7.939, 10.681, 23.145], [2.865, 7.832, 17.095], [0.857, 5.229, 23.032], [7.807, 3.196, 17.195], [4.711, 3.06, 12.047], [5.178, 6.613, 17.641]]}, "run_times": ["melt and quench of 2 cells with the learned potential PET-MAD, 64 runs (177 atoms): 2,347 to 5,969 s each on 4 vCPUs (AMD EPYC, Intel Xeon).", "r²SCAN relaxation, 125 runs (177 atoms): 145 to 1,381 s each on 16 vCPUs (AMD EPYC, Intel Xeon).", "HSE06 single point, 3 runs (177 atoms): 746 to 1,164 s each on 16 vCPUs (AMD EPYC)."]}